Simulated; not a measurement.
{"formula": "YMnF7", "space_group": "P2_1/c", "property": "infrared spectrum", "method": {"name": "r²SCAN+U (U = 1.7 eV on Mn), from the harmonic vibrations at Γ and the Born charges, with those charges from Berry phases, and with the electronic permittivity in HSE06", "program": "dft", "known_error": "In our tests of r²SCAN on 200 measured infrared and Raman lines of 41 crystals, half of the frequencies were within 1.6% and nine in ten within 7%, soft ones worst, but no intensity was compared with a measurement; none of those tests was on a magnet."}, "notes": ["In our tests HSE06's electronic permittivity was 5% below the measured one in MnO, and 7 to 25% below PBEsol+U's in four oxides.", "By symmetry, the optical modes are 27Ag + 27Bg, seen in Raman spectra alone; and 26Au + 25Bu, seen in infrared spectra alone.", "Only a few kinds of bond are examined in naming a mode's motion, so it may also stretch others.", "The lines are at their harmonic, transverse frequencies. Stability away from Γ wasn't calculated. Intensities are areas, averaged over directions and for a mole of the formula as it's written. A relative one has the largest as 100, and is null where symmetry forbids the line. Brackets give the direction of the field that is absorbed. Only the main shares of the kinetic energy are given.", "The remaining notes are on the crystal's structure and ground state.", "In our tests on five chlorides and bromides, the gap in r²SCAN with a U was up to 1.5 eV too narrow. We have tested no fluoride, whose gap may be several eV too narrow.", "r²SCAN+U can choose the wrong magnetic order, or give one to a crystal that really has none."], "caution": "The crystal's structure or ground state is in some doubt; see the notes after the results.", "values": {"infrared_active_lines": 51, "strongest_line_cm-1": 608, "its_intensity_km_per_mol": 755, "total_intensity_km_per_mol": 3684, "highest_polar_longitudinal_frequency_cm-1": 729, "lines": [{"frequency_cm-1": 76, "symmetry": "Bg", "relative_intensity": null, "raman_active": true, "kinetic_energy": "F 86%", "motion": "turns MnF₆ groups"}, {"frequency_cm-1": 79, "symmetry": "Bg", "relative_intensity": null, "raman_active": true, "kinetic_energy": "F 89%", "motion": "turns MnF₆ groups"}, {"frequency_cm-1": 86, "symmetry": "Ag", "relative_intensity": null, "raman_active": true, "kinetic_energy": "F 91%", "motion": "turns MnF₆ groups"}, {"frequency_cm-1": 87, "symmetry": "Au (∥ b)", "relative_intensity": 0, "raman_active": false, "kinetic_energy": "F 88%", "motion": "turns MnF₆ groups"}, {"frequency_cm-1": 91, "symmetry": "Ag", "relative_intensity": null, "raman_active": true, "kinetic_energy": "F 45%, Y 34%, Mn 21%"}, {"frequency_cm-1": 100, "symmetry": "Bg", "relative_intensity": null, "raman_active": true, "kinetic_energy": "F 56%, Y 22%, Mn 22%", "motion": "shifts MnF₆ groups"}, {"frequency_cm-1": 103, "symmetry": "Bu (⊥ b)", "relative_intensity": 0, "raman_active": false, "kinetic_energy": "F 73%, Mn 25%", "motion": "shifts MnF₆ groups"}, {"frequency_cm-1": 104, "symmetry": "Au (∥ b)", "relative_intensity": 0, "raman_active": false, "kinetic_energy": "F 64%, Y 24%"}, {"frequency_cm-1": 105, "symmetry": "Ag", "relative_intensity": null, "raman_active": true, "kinetic_energy": "F 79%"}, {"frequency_cm-1": 111, "symmetry": "Bg", "relative_intensity": null, "raman_active": true, "kinetic_energy": "F 75%", "motion": "shifts MnF₆ groups"}, {"frequency_cm-1": 114, "symmetry": "Bu (⊥ b)", "relative_intensity": 3, "raman_active": false, "kinetic_energy": "F 93%", "motion": "turns MnF₆ groups"}, {"frequency_cm-1": 117, "symmetry": "Ag", "relative_intensity": null, "raman_active": true, "kinetic_energy": "F 70%, Mn 17%"}, {"frequency_cm-1": 119, "symmetry": "Bg", "relative_intensity": null, "raman_active": true, "kinetic_energy": "F 56%, Y 33%"}, {"frequency_cm-1": 122, "symmetry": "Ag", "relative_intensity": null, "raman_active": true, "kinetic_energy": "F 71%, Y 28%", "motion": "turns MnF₆ groups"}, {"frequency_cm-1": 122, "symmetry": "Bu (⊥ b)", "relative_intensity": 2, "raman_active": false, "kinetic_energy": "F 95%", "motion": "turns MnF₆ groups"}, {"frequency_cm-1": 130, "symmetry": "Au (∥ b)", "relative_intensity": 0, "raman_active": false, "kinetic_energy": "F 97%", "motion": "turns MnF₆ groups"}, {"frequency_cm-1": 139, "symmetry": "Bg", "relative_intensity": null, "raman_active": true, "kinetic_energy": "F 85%", "motion": "turns MnF₆ groups"}, {"frequency_cm-1": 143, "symmetry": "Au (∥ b)", "relative_intensity": 5, "raman_active": false, "kinetic_energy": "F 69%, Y 20%"}, {"frequency_cm-1": 144, "symmetry": "Ag", "relative_intensity": null, "raman_active": true, "kinetic_energy": "F 59%, Y 32%"}, {"frequency_cm-1": 154, "symmetry": "Au (∥ b)", "relative_intensity": 3, "raman_active": false, "kinetic_energy": "F 93%", "motion": "turns MnF₆ groups"}, {"frequency_cm-1": 155, "symmetry": "Bu (⊥ b)", "relative_intensity": 2, "raman_active": false, "kinetic_energy": "F 90%", "motion": "turns MnF₆ groups"}, {"frequency_cm-1": 158, "symmetry": "Ag", "relative_intensity": null, "raman_active": true, "kinetic_energy": "F 67%, Y 28%"}, {"frequency_cm-1": 168, "symmetry": "Au (∥ b)", "relative_intensity": 18, "raman_active": false, "kinetic_energy": "Y 50%, F 43%"}, {"frequency_cm-1": 170, "symmetry": "Bu (⊥ b)", "relative_intensity": 1, "raman_active": false, "kinetic_energy": "F 53%, Y 43%"}, {"frequency_cm-1": 170, "symmetry": "Bg", "relative_intensity": null, "raman_active": true, "kinetic_energy": "F 50%, Y 45%"}, {"frequency_cm-1": 171, "symmetry": "Ag", "relative_intensity": null, "raman_active": true, "kinetic_energy": "F 65%, Mn 21%", "motion": "shifts MnF₆ groups"}, {"frequency_cm-1": 182, "symmetry": "Au (∥ b)", "relative_intensity": 0, "raman_active": false, "kinetic_energy": "F 73%, Y 19%"}, {"frequency_cm-1": 186, "symmetry": "Bg", "relative_intensity": null, "raman_active": true, "kinetic_energy": "F 54%, Y 33%"}, {"frequency_cm-1": 186, "symmetry": "Ag", "relative_intensity": null, "raman_active": true, "kinetic_energy": "F 55%, Y 36%"}, {"frequency_cm-1": 189, "symmetry": "Au (∥ b)", "relative_intensity": 1, "raman_active": false, "kinetic_energy": "F 64%, Y 21%, Mn 15%"}, {"frequency_cm-1": 193, "symmetry": "Ag", "relative_intensity": null, "raman_active": true, "kinetic_energy": "F 89%"}, {"frequency_cm-1": 194, "symmetry": "Bu (⊥ b)", "relative_intensity": 23, "raman_active": false, "kinetic_energy": "Y 48%, F 47%"}, {"frequency_cm-1": 200, "symmetry": "Bu (⊥ b)", "relative_intensity": 26, "raman_active": false, "kinetic_energy": "Y 58%, F 39%"}, {"frequency_cm-1": 202, "symmetry": "Bg", "relative_intensity": null, "raman_active": true, "kinetic_energy": "F 59%, Y 33%"}, {"frequency_cm-1": 205, "symmetry": "Au (∥ b)", "relative_intensity": 0, "raman_active": false, "kinetic_energy": "F 64%, Y 33%"}, {"frequency_cm-1": 209, "symmetry": "Bu (⊥ b)", "relative_intensity": 6, "raman_active": false, "kinetic_energy": "F 95%", "motion": "bends MnF₆ groups"}, {"frequency_cm-1": 215, "symmetry": "Bu (⊥ b)", "relative_intensity": 8, "raman_active": false, "kinetic_energy": "F 86%"}, {"frequency_cm-1": 220, "symmetry": "Au (∥ b)", "relative_intensity": 0, "raman_active": false, "kinetic_energy": "F 98%", "motion": "bends MnF₆ groups"}, {"frequency_cm-1": 225, "symmetry": "Ag", "relative_intensity": null, "raman_active": true, "kinetic_energy": "F 95%", "motion": "bends MnF₆ groups"}, {"frequency_cm-1": 231, "symmetry": "Bg", "relative_intensity": null, "raman_active": true, "kinetic_energy": "F 86%", "motion": "bends MnF₆ groups"}, {"frequency_cm-1": 234, "symmetry": "Au (∥ b)", "relative_intensity": 0, "raman_active": false, "kinetic_energy": "F 98%", "motion": "bends MnF₆ groups"}, {"frequency_cm-1": 235, "symmetry": "Bg", "relative_intensity": null, "raman_active": true, "kinetic_energy": "F 93%", "motion": "bends MnF₆ groups"}, {"frequency_cm-1": 236, "symmetry": "Bu (⊥ b)", "relative_intensity": 2, "raman_active": false, "kinetic_energy": "F 96%", "motion": "bends MnF₆ groups"}, {"frequency_cm-1": 242, "symmetry": "Ag", "relative_intensity": null, "raman_active": true, "kinetic_energy": "F 99%", "motion": "bends MnF₆ groups"}, {"frequency_cm-1": 245, "symmetry": "Bu (⊥ b)", "relative_intensity": 7, "raman_active": false, "kinetic_energy": "F 89%", "motion": "bends MnF₆ groups"}, {"frequency_cm-1": 246, "symmetry": "Bg", "relative_intensity": null, "raman_active": true, "kinetic_energy": "F 96%", "motion": "bends MnF₆ groups"}, {"frequency_cm-1": 247, "symmetry": "Au (∥ b)", "relative_intensity": 1, "raman_active": false, "kinetic_energy": "F 92%", "motion": "bends MnF₆ groups"}, {"frequency_cm-1": 248, "symmetry": "Ag", "relative_intensity": null, "raman_active": true, "kinetic_energy": "F 95%", "motion": "bends MnF₆ groups"}, {"frequency_cm-1": 260, "symmetry": "Bg", "relative_intensity": null, "raman_active": true, "kinetic_energy": "F 69%, Y 27%"}, {"frequency_cm-1": 267, "symmetry": "Ag", "relative_intensity": null, "raman_active": true, "kinetic_energy": "F 55%, Y 43%"}, {"frequency_cm-1": 273, "symmetry": "Au (∥ b)", "relative_intensity": 4, "raman_active": false, "kinetic_energy": "F 64%, Y 35%"}, {"frequency_cm-1": 274, "symmetry": "Bu (⊥ b)", "relative_intensity": 2, "raman_active": false, "kinetic_energy": "F 88%", "motion": "bends MnF₆ groups"}, {"frequency_cm-1": 288, "symmetry": "Bg", "relative_intensity": null, "raman_active": true, "kinetic_energy": "F 81%, Y 17%"}, {"frequency_cm-1": 288, "symmetry": "Au (∥ b)", "relative_intensity": 0, "raman_active": false, "kinetic_energy": "F 89%", "motion": "bends MnF₆ groups"}, {"frequency_cm-1": 297, "symmetry": "Bu (⊥ b)", "relative_intensity": 4, "raman_active": false, "kinetic_energy": "F 87%"}, {"frequency_cm-1": 299, "symmetry": "Bg", "relative_intensity": null, "raman_active": true, "kinetic_energy": "F 97%", "motion": "bends MnF₆ groups"}, {"frequency_cm-1": 301, "symmetry": "Ag", "relative_intensity": null, "raman_active": true, "kinetic_energy": "F 99%", "motion": "bends MnF₆ groups"}, {"frequency_cm-1": 306, "symmetry": "Bu (⊥ b)", "relative_intensity": 0, "raman_active": false, "kinetic_energy": "F 99%", "motion": "bends MnF₆ groups"}, {"frequency_cm-1": 312, "symmetry": "Bg", "relative_intensity": null, "raman_active": true, "kinetic_energy": "F 93%", "motion": "bends MnF₆ groups"}, {"frequency_cm-1": 313, "symmetry": "Ag", "relative_intensity": null, "raman_active": true, "kinetic_energy": "F 99%", "motion": "bends MnF₆ groups"}, {"frequency_cm-1": 315, "symmetry": "Au (∥ b)", "relative_intensity": 0, "raman_active": false, "kinetic_energy": "F 94%", "motion": "bends MnF₆ groups"}, {"frequency_cm-1": 317, "symmetry": "Au (∥ b)", "relative_intensity": 0, "raman_active": false, "kinetic_energy": "F 78%", "motion": "bends MnF₆ groups"}, {"frequency_cm-1": 317, "symmetry": "Ag", "relative_intensity": null, "raman_active": true, "kinetic_energy": "F 93%", "motion": "bends MnF₆ groups"}, {"frequency_cm-1": 320, "symmetry": "Bu (⊥ b)", "relative_intensity": 0, "raman_active": false, "kinetic_energy": "F 91%", "motion": "bends MnF₆ groups"}, {"frequency_cm-1": 323, "symmetry": "Bg", "relative_intensity": null, "raman_active": true, "kinetic_energy": "F 83%", "motion": "bends MnF₆ groups"}, {"frequency_cm-1": 339, "symmetry": "Bg", "relative_intensity": null, "raman_active": true, "kinetic_energy": "F 78%, Mn 16%", "motion": "bends MnF₆ groups"}, {"frequency_cm-1": 341, "symmetry": "Ag", "relative_intensity": null, "raman_active": true, "kinetic_energy": "F 75%, Mn 23%", "motion": "bends MnF₆ groups"}, {"frequency_cm-1": 342, "symmetry": "Au (∥ b)", "relative_intensity": 0, "raman_active": false, "kinetic_energy": "F 75%, Mn 23%", "motion": "bends MnF₆ groups"}, {"frequency_cm-1": 345, "symmetry": "Bu (⊥ b)", "relative_intensity": 2, "raman_active": false, "kinetic_energy": "F 73%, Mn 25%", "motion": "bends MnF₆ groups"}, {"frequency_cm-1": 347, "symmetry": "Bu (⊥ b)", "relative_intensity": 1, "raman_active": false, "kinetic_energy": "F 74%, Mn 23%", "motion": "bends MnF₆ groups"}, {"frequency_cm-1": 349, "symmetry": "Au (∥ b)", "relative_intensity": 0, "raman_active": false, "kinetic_energy": "F 76%, Mn 23%", "motion": "bends MnF₆ groups"}, {"frequency_cm-1": 350, "symmetry": "Ag", "relative_intensity": null, "raman_active": true, "kinetic_energy": "F 71%, Mn 20%", "motion": "bends MnF₆ groups"}, {"frequency_cm-1": 352, "symmetry": "Bg", "relative_intensity": null, "raman_active": true, "kinetic_energy": "F 82%", "motion": "bends MnF₆ groups"}, {"frequency_cm-1": 353, "symmetry": "Bu (⊥ b)", "relative_intensity": 0, "raman_active": false, "kinetic_energy": "F 78%, Mn 20%", "motion": "bends MnF₆ groups"}, {"frequency_cm-1": 356, "symmetry": "Ag", "relative_intensity": null, "raman_active": true, "kinetic_energy": "F 73%, Mn 16%", "motion": "bends MnF₆ groups"}, {"frequency_cm-1": 357, "symmetry": "Bg", "relative_intensity": null, "raman_active": true, "kinetic_energy": "F 73%, Mn 24%", "motion": "bends MnF₆ groups"}, {"frequency_cm-1": 358, "symmetry": "Au (∥ b)", "relative_intensity": 2, "raman_active": false, "kinetic_energy": "F 69%, Mn 24%", "motion": "bends MnF₆ groups"}, {"frequency_cm-1": 413, "symmetry": "Au (∥ b)", "relative_intensity": 22, "raman_active": false, "kinetic_energy": "F 93%", "motion": "stretches Y–F"}, {"frequency_cm-1": 413, "symmetry": "Ag", "relative_intensity": null, "raman_active": true, "kinetic_energy": "F 93%", "motion": "stretches Y–F"}, {"frequency_cm-1": 461, "symmetry": "Bu (⊥ b)", "relative_intensity": 30, "raman_active": false, "kinetic_energy": "F 93%", "motion": "stretches Y–F"}, {"frequency_cm-1": 463, "symmetry": "Bg", "relative_intensity": null, "raman_active": true, "kinetic_energy": "F 88%", "motion": "stretches Y–F"}, {"frequency_cm-1": 507, "symmetry": "Ag", "relative_intensity": null, "raman_active": true, "kinetic_energy": "F 100%", "motion": "stretches Mn–F antisymmetrically"}, {"frequency_cm-1": 515, "symmetry": "Bg", "relative_intensity": null, "raman_active": true, "kinetic_energy": "F 99%", "motion": "stretches Mn–F antisymmetrically"}, {"frequency_cm-1": 515, "symmetry": "Au (∥ b)", "relative_intensity": 0, "raman_active": false, "kinetic_energy": "F 100%", "motion": "stretches Mn–F antisymmetrically"}, {"frequency_cm-1": 520, "symmetry": "Bu (⊥ b)", "relative_intensity": 2, "raman_active": false, "kinetic_energy": "F 100%", "motion": "stretches Mn–F antisymmetrically"}, {"frequency_cm-1": 520, "symmetry": "Bg", "relative_intensity": null, "raman_active": true, "kinetic_energy": "F 99%", "motion": "stretches Mn–F antisymmetrically"}, {"frequency_cm-1": 522, "symmetry": "Ag", "relative_intensity": null, "raman_active": true, "kinetic_energy": "F 100%", "motion": "stretches Mn–F antisymmetrically"}, {"frequency_cm-1": 527, "symmetry": "Au (∥ b)", "relative_intensity": 0, "raman_active": false, "kinetic_energy": "F 99%", "motion": "stretches Mn–F antisymmetrically"}, {"frequency_cm-1": 578, "symmetry": "Au (∥ b)", "relative_intensity": 43, "raman_active": false, "kinetic_energy": "F 56%, Mn 44%", "motion": "stretches Mn–F antisymmetrically"}, {"frequency_cm-1": 580, "symmetry": "Bu (⊥ b)", "relative_intensity": 16, "raman_active": false, "kinetic_energy": "F 55%, Mn 45%", "motion": "stretches Mn–F antisymmetrically"}, {"frequency_cm-1": 582, "symmetry": "Ag", "relative_intensity": null, "raman_active": true, "kinetic_energy": "F 55%, Mn 45%", "motion": "stretches Mn–F antisymmetrically"}, {"frequency_cm-1": 586, "symmetry": "Bu (⊥ b)", "relative_intensity": 60, "raman_active": false, "kinetic_energy": "F 72%, Mn 28%", "motion": "stretches Mn–F antisymmetrically"}, {"frequency_cm-1": 589, "symmetry": "Bg", "relative_intensity": null, "raman_active": true, "kinetic_energy": "F 55%, Mn 44%", "motion": "stretches Mn–F antisymmetrically"}, {"frequency_cm-1": 597, "symmetry": "Au (∥ b)", "relative_intensity": 58, "raman_active": false, "kinetic_energy": "F 58%, Mn 42%", "motion": "stretches Mn–F antisymmetrically"}, {"frequency_cm-1": 600, "symmetry": "Ag", "relative_intensity": null, "raman_active": true, "kinetic_energy": "F 55%, Mn 45%", "motion": "stretches Mn–F antisymmetrically"}, {"frequency_cm-1": 603, "symmetry": "Bg", "relative_intensity": null, "raman_active": true, "kinetic_energy": "F 56%, Mn 43%", "motion": "stretches Mn–F antisymmetrically"}, {"frequency_cm-1": 606, "symmetry": "Bu (⊥ b)", "relative_intensity": 28, "raman_active": false, "kinetic_energy": "F 85%", "motion": "stretches Mn–F antisymmetrically"}, {"frequency_cm-1": 608, "symmetry": "Bu (⊥ b)", "relative_intensity": 100, "raman_active": false, "kinetic_energy": "F 57%, Mn 42%", "motion": "stretches Mn–F antisymmetrically"}, {"frequency_cm-1": 628, "symmetry": "Ag", "relative_intensity": null, "raman_active": true, "kinetic_energy": "F 54%, Mn 45%", "motion": "stretches Mn–F antisymmetrically"}, {"frequency_cm-1": 637, "symmetry": "Bu (⊥ b)", "relative_intensity": 2, "raman_active": false, "kinetic_energy": "F 99%", "motion": "stretches Mn–F symmetrically"}, {"frequency_cm-1": 642, "symmetry": "Au (∥ b)", "relative_intensity": 0, "raman_active": false, "kinetic_energy": "F 98%", "motion": "stretches Mn–F symmetrically"}, {"frequency_cm-1": 648, "symmetry": "Bg", "relative_intensity": null, "raman_active": true, "kinetic_energy": "F 97%", "motion": "stretches Mn–F symmetrically"}, {"frequency_cm-1": 654, "symmetry": "Ag", "relative_intensity": null, "raman_active": true, "kinetic_energy": "F 99%", "motion": "stretches Mn–F symmetrically"}, {"frequency_cm-1": 707, "symmetry": "Bg", "relative_intensity": null, "raman_active": true, "kinetic_energy": "F 65%, Mn 34%", "motion": "stretches Mn–F antisymmetrically"}, {"frequency_cm-1": 722, "symmetry": "Au (∥ b)", "relative_intensity": 0, "raman_active": false, "kinetic_energy": "F 63%, Mn 37%", "motion": "stretches Mn–F antisymmetrically"}]}, "structure": {"cell": {"a": 8.622, "b": 5.317, "c": 11.582, "beta": 117.95}, "sites": [["Y", "4e", 0.1889, 0.238, 0.2637], ["Mn", "4e", 0.2744, 0.7417, 0.043], ["F", "4e", 0.0351, 0.6061, 0.7261], ["F", "4e", 0.0385, 0.7402, 0.953], ["F", "4e", 0.2603, 0.5551, 0.1693], ["F", "4e", 0.2729, 0.0224, 0.1302], ["F", "4e", 0.2808, 0.0458, 0.4608], ["F", "4e", 0.2924, 0.5695, 0.4207], ["F", "4e", 0.4887, 0.2291, 0.3633]], "relaxed_in": "r²SCAN+U (U = 1.7 eV on Mn)", "starting_structure": "a guess, made by putting other elements into another crystal's structure, and relaxing or resizing it with learned potentials"}, "ground_state": {"method": "r²SCAN+U", "program": "dft", "energy_above_hull_meV_per_atom": 0, "magnetic_order": "antiferromagnetic", "kind_of_order_is_decided_in_this_method": false}, "notes_on_the_results": {"notes": ["The Born charges, as means over directions and each element's atoms, are 4.29 for Y, 3.89 for Mn and −1.17 for F. A line's dipole needn't follow from the mean Born charges, since their principal values run from −2.71 to −0.47 for F.", "The remaining notes are on the crystal's structure and ground state.", "The magnetic order is undecided, since the lowest states are too close to rank with confidence.", "The gap depends on the order: in r²SCAN+U and on the same k-points, another state, with a net moment of 1.5 μB per formula unit, has a gap that is 0.09 eV narrower."]}, "run_times": {"this_property": ["r²SCAN+U finite-difference Γ-point phonons with their ground state (36 atoms, 24 k-points, spin-polarised): 46 min on 16 vCPUs (Intel Xeon).", "r²SCAN+U single point with Berry-phase polarisation, 55 runs (36 atoms, 45 k-points, spin-polarised): 27 s to 2.2 min each on 16 vCPUs (Intel Xeon), summing to 61 min.", "HSE06 single point (36 atoms, 9 k-points, spin-polarised): 1.9 min on 16 vCPUs (Intel Xeon).", "HSE06 DFPT permittivity and Born charges with their ground state (36 atoms, 9 k-points, further k-points of its own for the field's response, spin-polarised): 10 min on 32 vCPUs (Intel Xeon).", "Together these used 35 vCPU-hours."]}}